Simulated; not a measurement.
{"formula": "Na3SnSi3O9F", "space_group": "C2/m", "property": "relaxed structure and formation energy", "method": {"name": "r²SCAN", "program": "dft", "known_error": "On oxides and halides in our tests, it missed measured formation enthalpies by 0.07 eV per atom and volumes by 1% on average. Its competing phases and elements may have used one too. Put on one zero, their energies agreed within 0.13 meV per atom in nine of ten, but about one magnetic run in fifty ended in another state."}, "notes": ["A learned potential took the relaxation's first steps, and DFT finished it. No distortion of lower symmetry was looked for, except any that an order of spins or orbitals brings, so the crystal may be unstable against one.", "The values with spin–orbit coupling rest on a further run, with no atom moved. All the others leave it out.", "The hull is built from a list of measured and predicted phases of these elements, in the same method. Most of those were relaxed by a learned potential and then loosely by DFT, which in a few left the potential's cell as it was.", "A label such as Na1 counts that element's sites, in the structure's order.", "Our list of phases has no other structure of this formula, so none was compared.", "The gap in r²SCAN is typically 20 to 30% too narrow, by our tests."], "values": {"formation_energy_eV_per_atom": -2.677, "energy_above_hull_meV_per_atom": 0, "cohesive_energy_eV_per_atom": 5.44, "band_gap_eV": 4.84, "gap_is_direct": false, "least_direct_gap_eV": 4.99, "density_g_per_cm3": 3.23, "volume_Å3_per_atom": 13.16, "magnetic_order": "none", "formation_energy_with_spin_orbit_eV_per_atom": -2.675, "band_gap_with_spin_orbit_eV": 4.85, "least_direct_gap_with_spin_orbit_eV": 4.99, "dimensions_of_bonding": 3, "is_polar": false, "nearest_neighbours_Å": {"Si–O": 1.61, "Sn–O": 2.05, "Na–F": 2.13}, "neighbours": {"Na1": "2 F at 2.20 and 2.25 Å and 4 O (2 at 2.39 and 2 at 2.85 Å) [2 more O at 3.20 Å]", "Na2": "1 F at 2.13 Å and 4 O (3 at 2.30 to 2.38 and 1 at 2.85 Å) [2 more O at 3.31 to 3.36 Å]", "Sn": "6 O (4 at 2.05 and 2 at 2.07 Å) [SnO₆ octahedron, angles 83 to 94°]", "Si1 and Si2": "4 O at 1.61 to 1.65 Å [SiO₄ tetrahedron, angles 106 to 114°]", "O1": "2 Si at 1.62 Å (144° apart)", "O2 and O4": "1 Si at 1.61 Å, 1 Sn at 2.05 to 2.07 Å (Si–O–Sn 133°) and 2 Na (1 at 2.38 to 2.39 and 1 at 2.85 Å)", "O3": "2 Si at 1.64 and 1.65 Å (137° apart) and 1 Na at 2.32 Å", "O5": "1 Si at 1.61 Å, 1 Sn at 2.05 Å (Si–O–Sn 135°) and 1 Na at 2.30 Å", "F": "4 Na (2 at 2.13, 1 at 2.20 and 1 at 2.25 Å)"}, "shortest_distances_of_other_pairs_Å": {"Si–Si": 3.05, "Na–Si": 3.15, "Na–Na": 3.2, "Sn–Si": 3.36, "Na–Sn": 3.51}, "lowest_mixture_of_other_formulas": [{"formula": "Na2SnSi2O7", "space_group": "P-1", "share_of_atoms": 0.706, "formation_energy_eV_per_atom": -2.525, "structure_is_by_analogy": true}, {"formula": "SiO2", "space_group": "P3_221", "share_of_atoms": 0.176, "formation_energy_eV_per_atom": -3.021, "structure_is_from": "the Materials Project"}, {"formula": "NaF", "space_group": "Fm-3m", "share_of_atoms": 0.118, "formation_energy_eV_per_atom": -2.951, "structure_is_from": "the Materials Project"}], "energy_above_that_mixture_meV_per_atom": -14}, "measured": ["Measured at an unlisted temperature: a = 10.539 Å, b = 13.953 Å, c = 6.517 Å and β = 111.58° (Liao et al., Inorganic Chemistry, 2005; COD 4340410). The relaxed volume is 0.4% larger. In the measured cell, the relaxed fractional coordinates put every atom within 0.03 Å of its measured place.", "Measured: volume 13.11 Å³/atom (273 K, diffraction)."], "structure": {"cell": {"a": 10.561, "b": 13.98, "c": 6.527, "beta": 111.78}, "sites": [["Na", "4i", 0.0112, 0, 0.7626], ["Na", "8j", 0.2423, 0.1356, 0.5796], ["Sn", "4g", 0, 0.2238, 0], ["Si", "4h", 0, 0.2856, 0.5], ["Si", "8j", 0.2023, 0.3895, 0.8986], ["O", "4i", 0.3421, 0, 0.0915], ["O", "8j", 0.051, 0.2227, 0.3387], ["O", "8j", 0.1287, 0.3539, 0.6405], ["O", "8j", 0.1347, 0.114, 0.0364], ["O", "8j", 0.1496, 0.3245, 0.0549], ["F", "4i", 0.1491, 0, 0.5693]], "relaxed_in": "r²SCAN", "before_relaxation": {"source": "a measured one from the Crystallography Open Database", "space_group": "C2/m", "cell": {"a": 10.539, "b": 13.953, "c": 6.517, "beta": 111.58}, "sites": [["Na", "4i", 0.0095, 0, 0.7619], ["Na", "8j", 0.2417, 0.1354, 0.5821], ["Sn", "4g", 0, 0.2243, 0], ["Si", "4h", 0, 0.2859, 0.5], ["Si", "8j", 0.2022, 0.3892, 0.8964], ["O", "4i", 0.3402, 0, 0.0921], ["O", "8j", 0.049, 0.2232, 0.336], ["O", "8j", 0.1288, 0.3539, 0.6388], ["O", "8j", 0.1349, 0.1151, 0.0384], ["O", "8j", 0.1483, 0.3247, 0.0524], ["F", "4i", 0.1494, 0, 0.5694]]}}, "notes_on_the_results": {"notes": ["Its formula gives only the ratio of its atoms. Judged by their distances, some form Si6O18 groups.", "Through its 4 O and 2 F, Na1 shares a face with 1 Na, edges with 1 Na and 2 Sn, and corners with 4 Na (Na–F–Na 102 to 112°) and 4 Si. Through its 4 O and 1 F, Na2 shares edges with 1 Na, 1 Sn and 1 Si, and corners with 3 Na (Na–F–Na 102 to 126°), 1 Sn and 3 Si. Through its 6 O, Sn shares edges with 4 Na, and corners with 2 Na and 6 Si. Through its 4 O, Si1 shares edges with 2 Na, and corners with 2 Na, 2 Sn and 2 Si (Si–O–Si 137°). Through its 4 O, Si2 shares corners with 4 Na, 2 Sn and 2 Si (Si–O–Si 137 to 144°).", "The formation energy is relative to bcc Na, grey Sn, diamond Si, O₂ molecules and F₂ molecules.", "The relaxed crystal is itself among the listed phases, one from the Materials Project, and the Materials Project or the COD lists a sample in its space group.", "No moments survive from a start with parallel spins.", "The band gap is indirect, from the zone-boundary point k = (0, 1, 0) to Γ. The least direct gap lies at Γ. Here k is in the reciprocal axes of the conventional cell."]}, "run_times": {"relaxation_and_ground_state": ["The learned potential PET-MAD, first guess at the structure, which DFT may not use (34 atoms): 13 s on 4 vCPUs (AMD EPYC).", "r²SCAN single point, 2 runs (34 atoms): 17 s (24 k-points, spin-polarised) and 19 s (90 k-points) on 16 vCPUs (AMD EPYC).", "r²SCAN single point (34 atoms, 12 k-points): 17 s on 4 vCPUs (AMD EPYC).", "r²SCAN relaxation (34 atoms, 24 k-points, 5 steps): 11 s on 16 vCPUs (AMD EPYC).", "r²SCAN single point with band energies, 2 runs (34 atoms, 24 k-points): 8 s (bands at 10 k-points) and 16 s (bands at 68 k-points) on 16 vCPUs (AMD EPYC).", "r²SCAN+SOC single point with band energies (34 atoms, 12 k-points, bands at 11 k-points): 21 s on 16 vCPUs (AMD EPYC).", "Together these used 27 vCPU-minutes."]}}